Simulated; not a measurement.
{"formula": "Mn3Zn11", "space_group": "Immm", "property": "magnetic moments under pressure", "method": {"name": "r²SCAN, from cells of slightly less and more volume with the shape and atoms relaxed, at 0 K", "program": "dft", "known_error": "In our tests of r²SCAN on three strongly magnetic metals, the net moment's fall with pressure was within 12% of the measured one in two of them, but three times too small in YFe₂, and in 29 crystals whose d ln m/d ln V was 1 or more, another meta-GGA found no magnetic order in half, and typically differed by a factor of two in the rest."}, "notes": ["The remaining notes are on the crystal's structure and ground state.", "r²SCAN can give a metal moments that are too large, or that the real one lacks, and can choose the wrong order."], "caution": "The crystal's structure or ground state is in some doubt; see the notes after the results.", "values": {"log_moment_slope_with_log_volume": 0.43, "hydrostatic_bulk_modulus_GPa": 87.9}, "structure": {"cell": {"a": 2.752, "b": 11.684, "c": 12.768}, "sites": [["Mn", "2a", 0, 0, 0], ["Mn", "4i", 0, 0, 0.3211], ["Zn", "2d", 0.5, 0, 0.5], ["Zn", "4h", 0, 0.2827, 0.5], ["Zn", "8l", 0, 0.3062, 0.1518], ["Zn", "8l", 0, 0.3945, 0.335]], "relaxed_in": "r²SCAN", "starting_structure": "a calculated one from the Alexandria database"}, "ground_state": {"method": "r²SCAN", "program": "dft", "energy_above_hull_meV_per_atom": 56, "magnetic_order": "antiferromagnetic", "kind_of_order_is_decided_in_this_method": false}, "notes_on_the_results": {"notes": ["With 2% less and more volume (steps of 0.02 in ln V), and the shape and atoms relaxed, in the same magnetic order, the pressure changes by +1.84 and −1.67 GPa, which is a bulk modulus of 87.9 GPa. Each 1% of volume changes a by 0.31%, b by 0.38% and c by 0.30%.", "The integral of the spin density's size, which is 0.92 μB per atom, changes by −0.89% when squeezed and by +0.85% when stretched, so d ln m/d ln V is 0.43.", "The remaining notes are on the crystal's structure and ground state.", "The magnetic order is undecided, since the lowest states are too close to rank with confidence."]}, "run_times": {"this_property": ["r²SCAN relaxation in a fixed cell, 6 runs (28 atoms, 216 k-points, spin-polarised): from 41 s (2 steps) to 86 s (4 steps) on 16 vCPUs, summing to 6.0 min."]}}